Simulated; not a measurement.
{"formula": "Ti5NbSn2", "space_group": "I4/mmm", "property": "orbital make-up of the electronic states", "method": {"name": "r²SCAN, with Löwdin's projections of the states", "program": "our DFT code", "known_error": "In our tests on 61 crystals, our DFT code and VASP agreed within 0.05 eV on a centre and 1 point on a share nine times in ten, but another choice of orbitals often changes a share by 10 to 60% of itself, and typically moves a centre by 0.1 eV, or by 0.3 for an early metal's d and 0.7 for a metal's p."}, "notes": ["Our DFT code projects the states on free atoms' orbitals, made orthogonal by Löwdin's method, and our own script averages over energy, so counts and shares are approximate.", "A shell's centre is the mean energy of the middle 80% of its filled states, over all its element's atoms, and its marks are the means around their 10% and 90% points. Its count includes its share of the bonds, so a formally empty shell has one too.", "Energies are from the Fermi level, and states are counted down to −17 eV. A shell may have gaps between its marks, so its centre is a mean and needn't be a level. Weight in a distant band can pull a mark far out, and the centre too.", "Densities of states are of both spins, and are converged to about 5%, except beside narrow peaks and in dips. Those at the Fermi level are averaged over about 0.1 eV, so beside a steep edge they take in its tail.", "The rest of the states lies in shells that aren't named, such as most elements' outer s, or in no orbital, as between the atoms. Most metals' empty p shells aren't projected on, so their neighbours' counts and shares take in part of that weight.", "These states are calculated without spin–orbit coupling, which would split Sn 5p.", "The remaining notes are on the crystal's structure and ground state.", "r²SCAN can give a metal moments that are too large, or that the real one lacks, and can choose the wrong order."], "caution": "The crystal's structure or ground state is in some doubt; see the notes after the results.", "structure": {"cell": {"a": 6.197, "c": 7.506}, "sites": [["Ti", "2a", 0, 0, 0], ["Ti", "8f", 0.25, 0.25, 0.25], ["Nb", "2b", 0, 0, 0.5], ["Sn", "4c", 0, 0.5, 0]], "relaxed_in": "r²SCAN", "starting_structure": "a calculated one from the Alexandria database"}, "values": {"filled_shells": {"Ti 3d": {"electrons_per_atom": 2.9, "centre_eV": -1.33, "lower_mark_eV": -3.5, "upper_mark_eV": -0.3}, "Nb 4d": {"electrons_per_atom": 4.6, "centre_eV": -1.47, "lower_mark_eV": -3.7, "upper_mark_eV": -0.4}, "Sn 5s": {"electrons_per_atom": 1.3, "centre_eV": -8.35, "lower_mark_eV": -9.3, "upper_mark_eV": -5.9}, "Sn 5p": {"electrons_per_atom": 3.2, "centre_eV": -3.16, "lower_mark_eV": -4.8, "upper_mark_eV": -1.3}}, "states_at_the_fermi_level_per_eV_per_atom": 0.71, "mean_states_per_eV_per_atom_in_ranges_from_the_fermi_level": {"−1.5 to 0 eV": 1.14, "−0.3 to 0 eV": 0.85, "0 to 0.3 eV": 0.67, "0 to 1.5 eV": 0.88}, "shares_at_the_fermi_level_percent": {"Ti 3d": 78, "Nb 4d": 9, "Sn 5p": 3, "the rest": 9}, "states_at_the_fermi_level_per_eV_per_atom_of_its_element": {"Ti 3d": 0.89, "Nb 4d": 0.53, "Sn 5s": 0.004, "Sn 5p": 0.079}}, "ground_state": {"method": "r²SCAN", "program": "our DFT code", "energy_above_hull_meV_per_atom": 40, "magnetic_order": "ferromagnetic"}, "notes_on_the_results": {"notes": ["Within 1.5 eV of the Fermi level the density of states, per eV and atom and averaged over about 0.1 eV, is highest (1.42) at −0.50 eV. It stays above half of that from −1.73 to +0.03 eV, which reaches beyond those 1.5 eV. Within 1.5 eV of the Fermi level it is lowest (0.62) at +0.10 eV.", "The remaining notes are on the crystal's structure and ground state.", "Another structure of this formula, one from OQMD in space group P-4m2, lies 11 meV per atom below the crystal."]}, "run_times": {"this_property": ["Our DFT code, r²SCAN single point with density of states (8 atoms, 8×8×8 k-mesh, 15×15×15 k-mesh for the density of states, spin-polarised): 34 s on 16 vCPUs (AMD EPYC)."]}}